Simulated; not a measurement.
{"formula": "C12H14Cl2N2", "space_group": "Pnnm", "property": "refractive index and optical absorption", "method": {"name": "r²SCAN+rVV10 by independent particles, moved to HSE06's gap, without excitons, local fields, phonons or spin–orbit coupling", "program": "dft", "known_error": "In our tests on three crystals of molecules or rare-gas atoms the refractive index was 6 to 9% too high, partly because their relaxed cells are denser than the measured ones."}, "notes": ["Local fields, which are strong in a molecule or a molecular ion, would lower the index most along its bonds, and can halve the birefringence.", "The onsets rest on HSE06's gap, which is too narrow in such crystals, and leave out excitons, which lower a real edge and so take back much of that error, or reverse it. In our two tests, that gap lay 0.3 and 0.4 eV above the measured edge of absorption.", "Coordinates of k are in the reciprocal axes of the conventional cell.", "The remaining notes are on the crystal's structure and ground state.", "In a crystal of molecules, the gap in r²SCAN+rVV10 was typically 35 to 45% narrower than by G₀W₀ in our tests."], "values": {"refractive_index_at_long_wavelengths": 1.83, "electronic_permittivity": 3.36, "refractive_index_at_589_nm": 1.92, "refractive_index_at_589_nm_by_polarisation": {"along a": 1.99, "along b": 1.76, "along c": 2.0}, "birefringence_at_long_wavelengths": 0.195, "birefringence_at_589_nm": 0.236, "abbe_number": 9.9, "onset_of_direct_absorption_at_1_per_μm_eV": 2.94, "onset_above_band_gap_eV": 0.02, "onset_of_direct_absorption_at_10_per_μm_eV": 3.05, "direct_absorption_at_589_nm_per_μm": 0, "efficiency_of_an_ideal_solar_cell_0.5_μm_thick_by_direct_absorption_percent": 4.1}, "structure": {"cell": {"a": 6.34, "b": 13.113, "c": 7.105}, "sites": [["C", "4g", 0.0971, 0.0309, 0], ["C", "4g", 0.3309, 0.8028, 0], ["C", "8h", 0.1196, 0.6141, 0.3352], ["C", "8h", 0.1935, 0.0608, 0.1686], ["H", "4g", 0.3767, 0.7224, 0], ["H", "8h", 0.0323, 0.6351, 0.2094], ["H", "8h", 0.1287, 0.0412, 0.3045], ["H", "8h", 0.2569, 0.3211, 0.3725], ["N", "4g", 0.4727, 0.138, 0], ["Cl", "4g", 0.2711, 0.3698, 0]], "relaxed_in": "r²SCAN+rVV10", "starting_structure": "a measured one from the Crystallography Open Database"}, "ground_state": {"method": "r²SCAN+rVV10", "program": "dft", "energy_above_hull_meV_per_atom": 213, "magnetic_order": "none"}, "notes_on_the_results": {"notes": ["Every transition is moved up by 0.82 eV, which makes the least direct gap 2.93 eV, as in HSE06. That is also its band gap, to within 0.02 eV.", "The transition across r²SCAN+rVV10's least direct gap, at a point near k = (0.42, 0, 0), is weak: its Kane energy 2|p|²/m is 0.08 eV, as a mean over polarisations (0.00 along a, 0.00 along b and 0.25 along c). That is summed over the 2 transitions within about 0.03 eV of the lowest. The first transition at that point whose mean Kane energy is 1 eV or more lies 1.77 eV higher.", "Some polarisation reaches 1 per μm at 2.93 eV, and at 3.07 eV all of them do, a spread of 0.14 eV. By axis, it is first reached at 3.07 eV along a, 2.99 eV along b and 2.93 eV along c.", "Up to 10 eV, the mean ε₂, smoothed by 0.1 eV, has 7 peaks, of which the lowest in energy and the most prominent are 1.8 at 3.2 eV, 8.4 at 4.6 eV, 2.4 at 5.2 eV and 3.7 at 6.6 eV.", "Sunlight (AM1.5G) offers 2.3 mA/cm² above the band gap of 2.92 eV, of which a film 500 nm thick on a mirror, with no reflection at its front, absorbs 1.7. With only the radiative loss of a perfect absorber with that gap, a film's efficiency would be 4.1%.", "The remaining notes are on the crystal's structure and ground state.", "Another structure of this formula, a measured one (COD 1556810) in space group P-1, made of separate Cl and C₁₂H₁₄N₂ groups whose atoms are bonded differently, lies 62 meV per atom below the crystal."]}, "run_times": {"this_property": ["HSE06 single point with band energies (60 atoms, 18 k-points, bands at 9 k-points): 36 s on 32 vCPUs (Intel Xeon).", "r²SCAN+rVV10 single point with independent-particle optics (60 atoms, 36 k-points, 18-point k-mesh for the optics, 230 bands, k·p interpolation between the k-points): 95 s on 16 vCPUs (Intel Xeon).", "r²SCAN+rVV10 single point with independent-particle optics (60 atoms, 36 k-points, 1 k-point for the optics, 78 empty bands): 12 s on 16 vCPUs (AMD EPYC).", "Together these used 48 vCPU-minutes."]}}